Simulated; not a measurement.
{"formula": "AlC4N2H4Br3", "space_group": "C2/c", "property": "large polarons", "method": {"name": "r²SCAN+rVV10, by Fröhlich's model and Feynman's solution of it, from the band masses, the Born charges and the vibrations at Γ, with the response to a field in r²SCAN", "program": "dft", "known_error": "In our tests on six simple semiconductors and halides, the electrons' coupling lay within 20% of the value that follows from measurements in five (listed by Devreese, arXiv:cond-mat/0004497) and was half of it in CuCl (whose measured phonon we took from memory), and holes, edges of d or f bands and compounds of Pb, Bi or Po weren't tested."}, "notes": ["Spin–orbit coupling is left out. Where an edge is made of the levels of Br, other than s levels, it can change that carrier's mass severalfold, and the other values change with the mass.", "Masses are in electron masses, at the polar phonons' energy from each band edge, and α is the Fröhlich coupling. The model leaves out short-range forces, which can trap a carrier whatever its α.", "Here k is in the reciprocal vectors of the cell that is given.", "The remaining notes are on the crystal's structure and ground state.", "The gap in r²SCAN+rVV10 is typically 20 to 30% too narrow, by our tests."], "values": {"electron_frohlich_coupling": null, "electron_polaron_binding_meV": null, "electron_polaron_mass_m_e": null, "hole_frohlich_coupling": null, "hole_polaron_binding_meV": null, "hole_polaron_mass_m_e": null, "mean_longitudinal_polar_phonon_meV": 32}, "structure": {"cell": {"a": 11.09, "b": 6.696, "c": 11.673, "beta": 103.91}, "sites": [["Al", "4e", 0, 0.2142, 0.25], ["C", "8f", 0.1691, 0.0998, 0.4857], ["C", "8f", 0.2361, 0.384, 0.4131], ["N", "8f", 0.1548, 0.2331, 0.3981], ["H", "8f", 0.1051, 0.0245, 0.9746], ["H", "8f", 0.2258, 0.4943, 0.3438], ["Br", "4e", 0, 0.8666, 0.25], ["Br", "8f", 0.1141, 0.3655, 0.1291]], "relaxed_in": "r²SCAN+rVV10", "starting_structure": "a measured one from the Crystallography Open Database"}, "ground_state": {"method": "r²SCAN+rVV10", "program": "dft", "energy_above_hull_meV_per_atom": 199, "magnetic_order": "none"}, "notes_on_the_results": {"notes": ["ε∞ is 3.13 and ε₀ is 4.33, and 1/ε∞ − 1/ε₀, as a mean over directions, is 0.0873. The longitudinal polar modes that screen most lie between 11 and 63 meV. One mean stands for them only roughly.", "Electrons, at the zone-boundary point k = (0.5, 0.5, −0.5): the conductivity mass is 3.4, and α uses ⟨√m⟩² = 4.5. Summed over the polar modes, α is 4.06, and with a mean phonon of 33 meV the length √(ħ/2mω) is 5.1 Å. The polaron is bound by 140 meV, and its mass is 17. With the band's anisotropy, the coupling is taken to add to the polaron's mass as α = 5.45 would in a round band. By direction and band, the masses run from about 2.0 to 32 or more, so one mass stands for them only roughly. So heavy a carrier, with so short a length, may really be a small polaron, which this model doesn't describe. None of these numbers for the electrons counts as a value, since in r²SCAN+rVV10 another valley at the zone-boundary point k = (1, 0, 0), or a flat stretch of the band, lies within 0.05 eV of their edge, and the model leaves that out.", "Holes, at a point near k = (0.02, 0.49, 0.02): the conductivity mass is 3.1, and α uses ⟨√m⟩² = 3.7. Summed over the polar modes, α is 3.71, and with a mean phonon of 31 meV the length √(ħ/2mω) is 5.8 Å. The polaron is bound by 122 meV, and its mass is 8.4. With the band's anisotropy, the coupling is taken to add to the polaron's mass as α = 4.15 would in a round band. By direction and band, the masses run from about 2.0 to 11 or more, so one mass stands for them only roughly. So heavy a carrier, with so short a length, may really be a small polaron, which this model doesn't describe. None of these numbers for the holes counts as a value, since in r²SCAN+rVV10 another valley at the zone-boundary point k = (1, 0, 0), or a flat stretch of the band, lies within 0.05 eV of their edge, and the model leaves that out."]}, "run_times": {"this_property": ["r²SCAN+rVV10 finite-difference Γ-point phonons with their ground state (28 atoms, 42 k-points): 3.4 min on 16 vCPUs (AMD EPYC).", "r²SCAN DFPT permittivity and Born charges with their ground state (28 atoms, 42 k-points, further k-points of its own for the field's response): 18 s on 16 vCPUs (AMD EPYC).", "r²SCAN+rVV10 single point with band energies, 6 runs (28 atoms, 24 k-points): from 6 s (bands at 15 k-points) to 35 s (bands at 393 k-points) on 16 vCPUs (AMD EPYC), summing to 94 s.", "r²SCAN+rVV10 single point with band energies (28 atoms, 24 k-points, bands at 1 k-point): 7 s on 4 vCPUs (AMD EPYC).", "Together these used 85 vCPU-minutes."]}}